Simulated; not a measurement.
{"formula": "ScZr4Zn", "space_group": "P4/mmm", "property": "electric field gradients and quadrupole couplings", "method": {"name": "r²SCAN", "program": "dft", "known_error": "In our tests on 74 crystals, none a known magnet or with a U, 83 quadrupole couplings lay typically 10% from the measured ones, but small ones can be far off, and in four salts with nearly degenerate d orbitals Fe's Mössbauer splittings were mostly 1.6 to 3 times too large."}, "notes": ["The gradients are for atoms at rest. Vzz is the tensor's principal value of largest size. A coupling is the size of eQVzz/h, for the isotope's tabulated quadrupole moment Q (Stone, IAEA, INDC(NDS)-0833, 2021). A site's number counts its element's sites in the structure's order.", "The gradients are those of the magnetic state, whose order, uneven filling of the orbitals or slight distortion can give a site a gradient or an asymmetry that the structure's symmetry forbids. Where it makes a site's atoms differ, the largest is given. An NQR line leaves out the hyperfine field of that order, which would split it."], "caution": "Some of these results are doubtful; see the notes after them.", "structure": {"cell": {"a": 3.248, "c": 12.559}, "sites": [["Sc", "1a", 0, 0, 0], ["Zr", "2g", 0, 0, 0.3586], ["Zr", "2h", 0.5, 0.5, 0.1852], ["Zn", "1d", 0.5, 0.5, 0.5]], "relaxed_in": "r²SCAN", "starting_structure": "a calculated one from the Alexandria database"}, "values": {"sites": {"Sc": {"Vzz_1e21_V_per_m2": 0.58, "asymmetry": 0.0, "Vzz_axis": "along c", "isotope": "45Sc", "quadrupole_coupling_size_MHz": 3.07, "highest_NQR_line_MHz": 0.657}, "Zr1": {"Vzz_1e21_V_per_m2": 0.47, "asymmetry": 0.0, "isotope": "91Zr", "quadrupole_coupling_size_MHz": 1.99, "highest_NQR_line_MHz": 0.597}, "Zr2": {"Vzz_1e21_V_per_m2": -0.39, "asymmetry": 0.0, "isotope": "91Zr", "quadrupole_coupling_size_MHz": 1.65, "highest_NQR_line_MHz": 0.495}, "Zn": {"Vzz_1e21_V_per_m2": -1.31, "asymmetry": 0.0, "isotope": "67Zn", "quadrupole_coupling_size_MHz": 3.85, "highest_NQR_line_MHz": 1.16}}}, "ground_state": {"method": "r²SCAN", "program": "dft", "energy_above_hull_meV_per_atom": 72, "magnetic_order": "antiferromagnetic", "kind_of_order_is_decided_in_this_method": false}, "notes_on_the_results": {"notes": ["At Zr1, Zr2 and Zn, a coarser mesh of k-points may change the gradient by up to a quarter, or by 0.04 × 10²¹ V/m² where it is small.", "The remaining notes are on the crystal's structure and ground state.", "The magnetic order is undecided, since the lowest states are too close to rank with confidence. DFT often gives a metal weak moments that the real one lacks, so this one's may not be real."]}, "run_times": {"this_property": ["r²SCAN single point with electric field gradients, 2 runs (6 atoms, spin-polarised): 60 s (1,452 k-points) and 87 s (3,240 k-points) on 16 vCPUs (AMD EPYC)."]}}